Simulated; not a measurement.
{"formula": "TiPd6Tl", "space_group": "P4/mmm", "property": "Bader charges", "method": {"name": "r²SCAN, with Bader's analysis of the density", "program": "our DFT code", "known_error": "In our tests on over 100 crystals, our DFT code's and VASP's mean charges of an element differed by 0.01 e in the median, and by about 0.3 e at most, in perchlorates, where our DFT code's match a calculation with all the electrons."}, "notes": ["Sites are numbered by element in the order of the structure's list, and are given only where an element's atoms differ by 0.05 e or more.", "A Bader charge is not an oxidation state: in a salt it's usually smaller, and in an alloy it also counts how the atoms share the space.", "Our own script averages the atoms' charges, and gives any maximum of the density on a bond between two like atoms of a non-metal or metalloid to those atoms.", "Electrons between the atoms, as in an electride, count as an atom's unless the density has a maximum there.", "The values leave out spin–orbit coupling."], "structure": {"cell": {"a": 3.968, "c": 7.962}, "sites": [["Ti", "1a", 0, 0, 0], ["Pd", "1c", 0.5, 0.5, 0], ["Pd", "1d", 0.5, 0.5, 0.5], ["Pd", "4i", 0, 0.5, 0.2343], ["Tl", "1b", 0, 0, 0.5]], "relaxed_in": "r²SCAN", "starting_structure": "a calculated one from the Alexandria database"}, "values": {"mean_charges_e": {"Ti": 1.61, "Pd": -0.34, "Tl": 0.43}, "charges_of_unlike_sites_e": {"Pd1": -0.42, "Pd2": -0.19, "Pd3": -0.36}, "mean_basin_volumes_Å3": {"Ti": 9.5, "Pd": 16.4, "Tl": 17.4}}, "ground_state": {"method": "r²SCAN", "program": "our DFT code", "energy_above_hull_meV_per_atom": 0, "magnetic_order": "none"}, "run_times": {"this_property": ["Our DFT code, r²SCAN single point with Bader charges (8 atoms, 810 k-points): 40 s on 4 vCPUs (Intel Xeon)."]}}